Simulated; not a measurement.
{"series": "Ions by the loss of Cl from TaClₙ(NMe2), in the gas", "what_changes": "the number of Cl ligands, n", "about": "These values are gathered from the members' own records, and the series may have further members that aren't given here. A pair of members is compared in the methods that have both. The methods disagree on it if two put it in opposite orders, each by more than any stated margin, and it's otherwise too close to tell if one is within that margin. Signs are counted likewise. A percentage is null where the mean size is within the margin. Agreement between methods doesn't show that they're right.", "quantities": [{"quantity": "the threshold at 0 K of dissociative attachment, with the electron on what is lost, in eV", "methods_and_checks": ["A threshold is the least energy that an electron has to bring for the parts at rest, with no barrier or resonance calculated, and a negative one means that the step gives out energy. Single points in PySCF, in a triple-zeta basis with diffuse functions (quadruple zeta for CCSD(T)), on ωB97X-D3(BJ) structures, with a shared spin–orbit shift and, unless the value is vertical, zero-point energy. A member may never have been made. Each ion has the lowest form that any start reached. Other isomers weren't searched for, and may lie lower. Thresholds of attachment aren't checked against measurements."], "members": [{"member": "e⁻ + TaCl(NMe2) → Ta(NMe2) + Cl⁻", "note": "The methods disagree on the spin of TaCl(NMe2): the quartet is lower in PBE0-D3(BJ) and r²SCAN-D4, by up to 0.08 eV. The relaxed TaCl(NMe2) is taken as the doublet in every method. In ωB97M-V, TaCl(NMe2) is a mixture of spins (⟨S²⟩ is 0.94, against 0.75 for a pure doublet), and no energy is corrected for that. Its own record has more doubts.", "ωB97M-V": 1.47, "PBE0-D3(BJ)": 1.54, "r²SCAN-D4": 1.61, "B2GP-PLYP-D3(BJ)": 1.54, "CCSD(T)": 1.49}, {"member": "e⁻ + TaCl2(NMe2) → TaCl(NMe2) + Cl⁻", "note": "The methods disagree on the spin of TaCl2(NMe2): the triplet is lower in PBE0-D3(BJ), by up to 0.02 eV. The relaxed TaCl2(NMe2) is taken as the singlet in every method. The methods disagree on the spin of TaCl(NMe2): the quartet is lower in PBE0-D3(BJ) and r²SCAN-D4, by up to 0.08 eV. The relaxed TaCl(NMe2) is taken as the doublet in every method. Its own record has more doubts.", "ωB97M-V": 1.25, "PBE0-D3(BJ)": 1.33, "r²SCAN-D4": 1.35, "B2GP-PLYP-D3(BJ)": 1.42, "CCSD(T)": 1.28}, {"member": "e⁻ + TaCl3(NMe2) → TaCl2(NMe2) + Cl⁻", "note": "The methods disagree on the spin of TaCl2(NMe2): the triplet is lower in PBE0-D3(BJ), by up to 0.02 eV. The relaxed TaCl2(NMe2) is taken as the singlet in every method. In ωB97M-V, TaCl2(NMe2) is a mixture of spins (⟨S²⟩ is 0.37, against 0.00 for a pure singlet), and no energy is corrected for that.", "ωB97M-V": 0.97, "PBE0-D3(BJ)": 1.15, "r²SCAN-D4": 1.11, "B2GP-PLYP-D3(BJ)": 1.14, "CCSD(T)": 0.99}, {"member": "e⁻ + TaCl4(NMe2) → TaCl3(NMe2) + Cl⁻", "ωB97M-V": 0.13, "PBE0-D3(BJ)": 0.25, "r²SCAN-D4": 0.33, "B2GP-PLYP-D3(BJ)": 0.39}], "agreement": {"margin": 0.05, "all methods": {"on_each_member's_sign": {"agree": 4, "disagree": 0}, "on_each_pair's_order": {"agree": 6, "disagree": 0}}, "PBE0-D3(BJ) against ωB97M-V": {"on_each_member's_sign": {"agree": 4, "disagree": 0}, "on_each_pair's_order": {"agree": 6, "disagree": 0}, "mean_difference": 0.113, "mean_absolute_difference_as_percent_of_the_mean_size": 11.8, "mean_absolute_difference_in_changes_between_members_as_percent_of_their_mean_size": 8.6}, "r²SCAN-D4 against ωB97M-V": {"on_each_member's_sign": {"agree": 4, "disagree": 0}, "on_each_pair's_order": {"agree": 6, "disagree": 0}, "mean_difference": 0.145, "mean_absolute_difference_as_percent_of_the_mean_size": 15.2, "mean_absolute_difference_in_changes_between_members_as_percent_of_their_mean_size": 7.0}, "B2GP-PLYP-D3(BJ) against ωB97M-V": {"on_each_member's_sign": {"agree": 4, "disagree": 0}, "on_each_pair's_order": {"agree": 6, "disagree": 0}, "mean_difference": 0.167, "mean_absolute_difference_as_percent_of_the_mean_size": 17.5, "mean_absolute_difference_in_changes_between_members_as_percent_of_their_mean_size": 13.3}, "CCSD(T) against ωB97M-V": {"on_each_member's_sign": {"agree": 3, "disagree": 0}, "on_each_pair's_order": {"agree": 3, "disagree": 0}, "mean_difference": 0.0233, "mean_absolute_difference_as_percent_of_the_mean_size": 1.9, "mean_absolute_difference_in_changes_between_members_as_percent_of_their_mean_size": 2.0}}}, {"quantity": "the threshold at 0 K of dissociative ionisation, in eV", "methods_and_checks": ["A threshold is the least energy that an electron has to bring for the parts at rest, with no barrier or resonance calculated, and a negative one means that the step gives out energy. Single points in PySCF, in a triple-zeta basis with diffuse functions (quadruple zeta for CCSD(T)), on ωB97X-D3(BJ) structures, with a shared spin–orbit shift and, unless the value is vertical, zero-point energy. A member may never have been made. Each ion has the lowest form that any start reached. Other isomers weren't searched for, and may lie lower. The check that follows covers only the members that are marked as within it. On 16 measured thresholds of dissociative ionisation (of halomethanes, three hydrides and three carbonyls), ωB97M-V is off by a mean of 0.25 eV (2.1%), which passes the limit of 3% that was set beforehand, as do its trends."], "members": [{"member": "e⁻ + TaCl(NMe2) → Ta(NMe2)⁺ + Cl + 2 e⁻", "note": "The methods disagree on the spin of TaCl(NMe2): the quartet is lower in PBE0-D3(BJ) and r²SCAN-D4, by up to 0.08 eV. The relaxed TaCl(NMe2) is taken as the doublet in every method. In ωB97M-V, TaCl(NMe2) is a mixture of spins (⟨S²⟩ is 0.94, against 0.75 for a pure doublet), and no energy is corrected for that. Its own record has more doubts.", "ωB97M-V": 11.72, "PBE0-D3(BJ)": 11.41, "r²SCAN-D4": 11.55, "B2GP-PLYP-D3(BJ)": 11.55, "CCSD(T)": 11.65}, {"member": "e⁻ + TaCl2(NMe2) → TaCl(NMe2)⁺ + Cl + 2 e⁻", "note": "The methods disagree on the spin of TaCl2(NMe2): the triplet is lower in PBE0-D3(BJ), by up to 0.02 eV. The relaxed TaCl2(NMe2) is taken as the singlet in every method. In ωB97M-V, TaCl2(NMe2) is a mixture of spins (⟨S²⟩ is 0.37, against 0.00 for a pure singlet), and no energy is corrected for that. Its own record has more doubts.", "ωB97M-V": 11.56, "PBE0-D3(BJ)": 11.35, "r²SCAN-D4": 11.42, "B2GP-PLYP-D3(BJ)": 11.44, "CCSD(T)": 11.49}, {"member": "e⁻ + TaCl3(NMe2) → TaCl2(NMe2)⁺ + Cl + 2 e⁻", "ωB97M-V": 11.12, "PBE0-D3(BJ)": 11.06, "r²SCAN-D4": 11.03, "B2GP-PLYP-D3(BJ)": 11.01, "CCSD(T)": 10.99}, {"member": "e⁻ + TaCl4(NMe2) → TaCl3(NMe2)⁺ + Cl + 2 e⁻", "ωB97M-V": 10.22, "PBE0-D3(BJ)": 10.17, "r²SCAN-D4": 10.2, "B2GP-PLYP-D3(BJ)": 10.17}], "agreement": {"margin": 0.05, "all methods": {"on_each_member's_sign": {"agree": 4, "disagree": 0}, "on_each_pair's_order": {"agree": 6, "disagree": 0}}, "PBE0-D3(BJ) against ωB97M-V": {"on_each_member's_sign": {"agree": 4, "disagree": 0}, "on_each_pair's_order": {"agree": 6, "disagree": 0}, "mean_difference": -0.158, "mean_absolute_difference_as_percent_of_the_mean_size": 1.4, "mean_absolute_difference_in_changes_between_members_as_percent_of_their_mean_size": 18.8}, "r²SCAN-D4 against ωB97M-V": {"on_each_member's_sign": {"agree": 4, "disagree": 0}, "on_each_pair's_order": {"agree": 6, "disagree": 0}, "mean_difference": -0.105, "mean_absolute_difference_as_percent_of_the_mean_size": 0.9, "mean_absolute_difference_in_changes_between_members_as_percent_of_their_mean_size": 10.1}, "B2GP-PLYP-D3(BJ) against ωB97M-V": {"on_each_member's_sign": {"agree": 4, "disagree": 0}, "on_each_pair's_order": {"agree": 6, "disagree": 0}, "mean_difference": -0.113, "mean_absolute_difference_as_percent_of_the_mean_size": 1.0, "mean_absolute_difference_in_changes_between_members_as_percent_of_their_mean_size": 7.5}, "CCSD(T) against ωB97M-V": {"on_each_member's_sign": {"agree": 3, "disagree": 0}, "on_each_pair's_order": {"agree": 3, "disagree": 0}, "mean_difference": -0.09, "mean_absolute_difference_as_percent_of_the_mean_size": 0.8, "mean_absolute_difference_in_changes_between_members_as_percent_of_their_mean_size": 10.0}}}, {"quantity": "the threshold at 0 K of dissociative attachment, with the electron on what remains, in eV", "methods_and_checks": ["A threshold is the least energy that an electron has to bring for the parts at rest, with no barrier or resonance calculated, and a negative one means that the step gives out energy. Single points in PySCF, in a triple-zeta basis with diffuse functions (quadruple zeta for CCSD(T)), on ωB97X-D3(BJ) structures, with a shared spin–orbit shift and, unless the value is vertical, zero-point energy. A member may never have been made. Each ion has the lowest form that any start reached. Other isomers weren't searched for, and may lie lower. Thresholds of attachment aren't checked against measurements."], "members": [{"member": "e⁻ + TaCl(NMe2) → Ta(NMe2)⁻ + Cl", "note": "The methods disagree on the spin of TaCl(NMe2): the quartet is lower in PBE0-D3(BJ) and r²SCAN-D4, by up to 0.08 eV. The relaxed TaCl(NMe2) is taken as the doublet in every method. In ωB97M-V, TaCl(NMe2) is a mixture of spins (⟨S²⟩ is 0.94, against 0.75 for a pure doublet), and no energy is corrected for that.", "ωB97M-V": 4.9, "PBE0-D3(BJ)": 4.8, "r²SCAN-D4": 4.97, "B2GP-PLYP-D3(BJ)": 4.97, "CCSD(T)": 4.75}, {"member": "e⁻ + TaCl2(NMe2) → TaCl(NMe2)⁻ + Cl", "note": "The methods disagree on the spin of TaCl2(NMe2): the triplet is lower in PBE0-D3(BJ), by up to 0.02 eV. The relaxed TaCl2(NMe2) is taken as the singlet in every method. The methods disagree on the spin of TaCl(NMe2)⁻: the singlet is lower in r²SCAN-D4, by up to 0.06 eV. The relaxed TaCl(NMe2)⁻ is taken as the triplet in every method. Its own record has more doubts.", "ωB97M-V": 4.13, "PBE0-D3(BJ)": 4.22, "r²SCAN-D4": 4.46, "B2GP-PLYP-D3(BJ)": 4.21, "CCSD(T)": 4.04}, {"member": "e⁻ + TaCl3(NMe2) → TaCl2(NMe2)⁻ + Cl", "note": "The methods disagree on the spin of TaCl2(NMe2)⁻: the quartet is lower in PBE0-D3(BJ) and r²SCAN-D4, by up to 0.09 eV. The relaxed TaCl2(NMe2)⁻ is taken as the doublet in every method.", "ωB97M-V": 3.73, "PBE0-D3(BJ)": 3.86, "r²SCAN-D4": 3.92, "B2GP-PLYP-D3(BJ)": 3.78, "CCSD(T)": 3.57}, {"member": "e⁻ + TaCl4(NMe2) → TaCl3(NMe2)⁻ + Cl", "note": "The triplet of TaCl3(NMe2)⁻ lies too close to its singlet to be sure of its spin. In ωB97M-V, TaCl3(NMe2)⁻ is a mixture of spins (⟨S²⟩ is 0.30, against 0.00 for a pure singlet), and no energy is corrected for that.", "ωB97M-V": 2.58, "PBE0-D3(BJ)": 2.78, "r²SCAN-D4": 2.9, "B2GP-PLYP-D3(BJ)": 2.9}], "agreement": {"margin": 0.05, "all methods": {"on_each_member's_sign": {"agree": 4, "disagree": 0}, "on_each_pair's_order": {"agree": 6, "disagree": 0}}, "PBE0-D3(BJ) against ωB97M-V": {"on_each_member's_sign": {"agree": 4, "disagree": 0}, "on_each_pair's_order": {"agree": 6, "disagree": 0}, "mean_difference": 0.08, "mean_absolute_difference_as_percent_of_the_mean_size": 3.4, "mean_absolute_difference_in_changes_between_members_as_percent_of_their_mean_size": 12.8}, "r²SCAN-D4 against ωB97M-V": {"on_each_member's_sign": {"agree": 4, "disagree": 0}, "on_each_pair's_order": {"agree": 6, "disagree": 0}, "mean_difference": 0.227, "mean_absolute_difference_as_percent_of_the_mean_size": 5.9, "mean_absolute_difference_in_changes_between_members_as_percent_of_their_mean_size": 12.4}, "B2GP-PLYP-D3(BJ) against ωB97M-V": {"on_each_member's_sign": {"agree": 4, "disagree": 0}, "on_each_pair's_order": {"agree": 6, "disagree": 0}, "mean_difference": 0.13, "mean_absolute_difference_as_percent_of_the_mean_size": 3.4, "mean_absolute_difference_in_changes_between_members_as_percent_of_their_mean_size": 11.1}, "CCSD(T) against ωB97M-V": {"on_each_member's_sign": {"agree": 3, "disagree": 0}, "on_each_pair's_order": {"agree": 3, "disagree": 0}, "mean_difference": -0.133, "mean_absolute_difference_as_percent_of_the_mean_size": 3.1, "mean_absolute_difference_in_changes_between_members_as_percent_of_their_mean_size": 6.0}}}]}